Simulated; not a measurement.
{"fragment": "Mo(CH2CHCH2)Cp(CO)2", "formula": "MoC10H10O2", "covered_by": "CH2CHCH2*, 3 in the cell, or 1.7 a nm²", "abbreviations": {"Cp": "cyclopentadienyl, C5H5"}, "face": "Mo(110)", "about": "Part of a network of reactions for the thermal atomic layer deposition of Mo on itself. The slab was cut from the crystal at rev-vdW-DF2's lattice (a = 3.149 Å), and is 6.7 Å thick, with its lowest 50% of atoms held. In rev-vdW-DF2's tests of this slab with Cl, CO and an adatom, a finer k-mesh than the energies' moved an energy of adsorption by up to 0.03 eV (1.5%), a wider cell (where the site was the same) by 0.02 eV (0.8%), and more held layers by 0.02 eV (0.9%), where the percentages are of those energies' mean size. ", "method": "Plane-wave PAW DFT in our DFT code. rev-vdW-DF2 made the structures and vibrations, from starts that learned potentials proposed, and r²SCAN+rVV10, optB88-vdW and RPBE are single points on those structures. optB88-vdW is close kin to rev-vdW-DF2, so their agreement shows little. RPBE has no dispersion, so it binds large fragments too weakly, to the slab and to each other. A star marks what is adsorbed. Energies are electronic, with no zero-point energy unless they say so. PET-MAD ran with D3 dispersion. The slab is Mo100, with its lowest 50 atoms held, in a cell of 1.75 nm² by 25 Å, with a dipole correction. Its k-mesh is 2×2 shifted for structures and 3×3 for energies, which are extrapolated from a Gaussian smearing of 0.2 eV. Each energy had a search for lower electronic states. rev-vdW-DF2's also tested for a magnet, and the other methods have spin only where it found one. In a bond or a structure the slab's atoms are marked (s) and the layer's (l), and z is from the slab's highest atom under the layer alone. Atoms count as bonded within 1.22 times the sum of their covalent radii plus 0.1 Å, and hollows of different stacking aren't told apart. Wavenumbers are with the slab held still, so by the reduced mass the stretch of a bond to one of its atoms is too low, by up to about half where that atom is much the lighter. The layer is held still too, so the stretch of a heavy atom's bond to one of its light atoms can be several times too low. The layer's copies are spectators, and whatever the equation names is added to them. Every structure has that same count, which stay whole on the slab but are arranged anew, and its energy is taken against the layer alone, as its own search arranged it, which needn't be the lowest way. What is added can squeeze the spectators into the rest of a small cell, which can cost more than on a wide face at this coverage. Only a metal atom that is added, bare or in a complex, may bond to spectators, and not if one of its ligands is their like. Any other bond to one counts as another species, and so as another step. Whether such a layer would form, or last at a process's temperature, isn't tested here.", "the_layer_alone_in_rev-vdW-DF2": {"copies_by_their_bonds": {"C to 1 Mo; C to 3 Mo (×2); H to 1 Mo (×2)": 2, "C to 1 Mo; C to 2 Mo; C to 3 Mo; H to 1 Mo (×2)": 1}}, "known_errors": ["Against 9 binding energies of H, O and small molecules on Ru, Rh and Ir, derived from measurements, the mean absolute error was 0.33 eV (29% of the mean size) in rev-vdW-DF2, 0.49 (43%) in r²SCAN+rVV10, 0.33 (29%) in optB88-vdW and 0.29 (25%) in RPBE. In rev-vdW-DF2, all of them were too strong. RPBE's error is mostly that of NH₃ and two alkanes, which it binds too weakly or not at all. In rev-vdW-DF2, 7 differences between them of over 0.2 eV (0.61 on average) were 25% off, and 100% had the right sign. So rev-vdW-DF2 missed our pass mark (0.2 eV and 25%, with differences under 50% off and 85% right in sign). Trends between faces are barely tested. No measured case had a halogen, a precursor or a large ligand, or was on Mo or a compound.", "In all 26 whole reactions that were checked against tabulated enthalpies (of metal halides, carbonyls and RuO₄), all four methods put the way from the gaseous precursor to the film too far uphill, by a mean 1.6 to 1.9 eV a molecule (47% to 57% of the mean size). Their spread doesn't show this error, and how it's shared among the steps is unknown.", "That check is of clean faces. Among spectators only two values were checked, water's binding among O on Ru and CO's barrier to burning among O on Rh (with 0.44 of a layer, against the measured 0.5), and the mean absolute error was 0.18 eV (20% of the mean size) in rev-vdW-DF2, 0.33 (37%) in r²SCAN+rVV10, 0.18 (21%) in optB88-vdW and 0.27 (30%) in RPBE. These are too few for a pass.", "A lower arrangement may exist. A fragment that is no step's reactant has seldom had such a start.", "Of 161 random states and tops on covered faces, a search twice as long from another seed found one lower by over 0.1 eV for 29 (18%), by 1.12 eV at most, and only a higher one for 25. It found one for 1 of the 2 that had none.", "In 14 random cases with no spin in the narrower cells, VASP's r²SCAN+rVV10 gave the saddles' heights over their two ends within 0.008 eV of this program's on average (1.0% of their mean size), and 0.04 eV at worst."], "search": "The learned potential PET-MAD relaxed 56 starts, and then 32 changes to the lowest. The starts brought the free molecule down onto the layer or into a hole in it, or took its poses from the clean face, so a lower form may lie behind a barrier. Another learned potential relaxed the lowest again. DFT relaxed 4 of the proposed structures.", "reaction": "Mo(CH2CHCH2)Cp(CO)2(g) → Mo(CH2CHCH2)Cp(CO)2*", "its_energy_eV": {"covered": {"rev-vdW-DF2": -4.78, "r²SCAN+rVV10": -5.3, "optB88-vdW": -4.5, "RPBE": -1.73, "range": "3.57 eV, 88% of their mean size (0.80 eV without RPBE)", "signs": "agree"}, "clean": {"rev-vdW-DF2": -5.17, "r²SCAN+rVV10": -5.74, "optB88-vdW": -4.85, "RPBE": -2.33}}, "rise_from_the_clean_face_eV": {"rev-vdW-DF2": 0.4, "r²SCAN+rVV10": 0.44, "optB88-vdW": 0.35, "RPBE": 0.6, "range": "0.25 eV, 56% of their mean size (0.09 eV without RPBE)", "signs": "agree"}, "entrance": "PET-MAD pressed the molecule through the layer onto the slab and lifted it off in several ways, and DFT relaxed only the highest point of the lowest one or two, with the height of its centre held and springs that keep its bonds from stretching far, which can raise it. A point whose layer then moved by over 0.8 Å is passed over, so the easiest way in may be lower. It lay 4.4 Å from the slab, and at -0.34 eV against the free molecule in rev-vdW-DF2. So no clear barrier over the gas was seen, but the potential may hide one further in.", "in_rev-vdW-DF2": {"bonded": "Mo to 4 Mo; C to 2 Mo (×3); H to 1 Mo; C to 3 Mo (×2); O to 1 Mo (×2)", "bonded_on_the_clean_face": "Mo to 4 Mo; C to 3 Mo (×3); H to 1 Mo; C to 1 Mo; C to 2 Mo; O to 1 Mo; O to 2 Mo", "bonds_to_the_slab_Å": {"Mo1–Mo(s)": [2.65, 2.8, 2.98, 3.17], "C2–Mo(s)": [2.3, 2.31], "H3–Mo(s)": [2.08], "C5–Mo(s)": [2.45, 2.5], "C7–Mo(s)": [2.23, 2.47], "C20–Mo(s)": [2.15, 2.24, 2.28], "O21–Mo(s)": [2.1], "C22–Mo(s)": [2.14, 2.19, 2.25], "O23–Mo(s)": [2.12]}, "own_bonds_Å": {"C2–H3": 1.14, "Mo1–C5": 2.48, "C2–C5": 1.48, "Mo1–H6": 2.08, "C5–C7": 1.5, "Mo1–C10": 2.36, "Mo1–C12": 2.36, "C10–C12": 1.42, "Mo1–C14": 2.36, "C12–C14": 1.43, "Mo1–C16": 2.33, "C14–C16": 1.42, "Mo1–C18": 2.32, "C10–C18": 1.43, "C16–C18": 1.43, "Mo1–C20": 2.22, "C20–O21": 1.32, "Mo1–C22": 2.24, "C22–O23": 1.33}, "bader_charge_e": -2.8, "bader_charges_e": {"Mo1": 1.0, "C2": -0.4, "C5": -0.29, "C7": -0.35, "C10": -0.13, "C12": -0.12, "C14": -0.13, "C16": -0.12, "C18": -0.13, "C20": -0.14, "O21": -1.08, "C22": -0.22, "O23": -1.07}, "work_function_eV": {"the_layer_alone": 4.0, "with_it": 3.61}, "wavenumbers_cm-1": "75 83 91 130 145 153 169 172 199 254 273 297 303 310 320 331 341 344 352 361 373 405 450 458 462 532 581 582 619 663 765 799 802 813 817 823 867 891 940 966 992 994 1000 1026 1044 1056 1060 1095 1109 1128 1138 1198 1243 1338 1342 1357 1372 1406 1416 2503 2606 2704 2982 2991 3124 3134 3149 3150 3158", "to_the_nearest_spectators_Å": ["H15–H(l) 2.27", "H15–H(l) 2.32", "O21–H(l) 2.70"], "structure_Å": "Mo1 0.00 0.00 2.14; C2 -2.92 -1.69 1.78; H3 -4.06 -1.78 1.86; H4 -2.49 -2.49 2.39; C5 -2.46 -0.32 2.07; H6 -1.87 -0.26 3.03; C7 -3.39 0.85 1.93; H8 -4.47 0.54 2.01; H9 -3.21 1.64 2.67; C10 0.05 -0.31 4.48; H11 -0.78 -0.78 5.00; C12 1.18 -0.98 3.94; H13 1.33 -2.06 3.95; C14 2.03 -0.01 3.34; H15 2.97 -0.23 2.84; C16 1.42 1.26 3.49; H17 1.80 2.21 3.12; C18 0.19 1.09 4.19; H19 -0.51 1.88 4.45; C20 -0.66 2.01 1.49; O21 -0.49 3.17 2.10; C22 0.13 -2.12 1.41; O23 -0.04 -3.26 2.07; Mo(s) 1.53 -1.36 -0.01; Mo(s) 0.73 1.18 -0.12; Mo(s) -1.40 -1.28 0.09; Mo(s) -2.12 1.22 0.13; Mo(s) -4.09 -1.45 -0.20; Mo(s) -4.83 1.22 -0.04; Mo(s) -0.23 3.70 0.08; Mo(s) -0.26 -3.88 0.06; H(l) 3.83 1.67 1.92; H(l) 4.67 -1.63 2.11; H(l) -2.97 4.23 1.98"}, "doubts": ["Some of these results are doubtful; see the notes after them."], "notes_on_the_results": {"doubts": ["In rev-vdW-DF2 2 of 4 starts of Mo(CH2CHCH2)Cp(CO)2* didn't stay as they were. The lowest of those became MoCp(CO)2* + CH2CHCH2*, 0.06 eV above the given state, which may be short-lived.", "On PET-MAD 19 of 112 starts of Mo(CH2CHCH2)Cp(CO)2* on the clean face broke up, so it may split as it lands. Its state is only the lowest that stayed whole."]}, "run_times": ["a search for a fragment's layers with the learned potential PET-MAD (188 atoms): 5,809 s on 16 vCPUs (Intel Xeon).", "anneals by molecular dynamics, and relaxations with a learned potential, and not DFT (124 atoms): 126 s on one shared H100.", "relaxations with a learned potential, and not DFT, 2 runs (124 to 147 atoms): 2 to 3 s each on one shared H100.", "rev-vdW-DF2 relaxation of a slab in our DFT code, 8 runs (124 to 147 atoms): 165 to 1,344 s each on 16 vCPUs (AMD EPYC, Intel Xeon).", "rev-vdW-DF2 single point on a slab in our DFT code, with a search for lower electronic states, 4 runs (124 to 147 atoms): 81 to 668 s each on 16 vCPUs (AMD EPYC).", "a search for a fragment's poses with the learned potential PET-MAD (123 atoms): 1,533 s on 16 vCPUs (AMD EPYC).", "a search for a fragment's poses among spectators with the learned potential PET-MAD (147 atoms): 2,210 s on 16 vCPUs (Intel Xeon).", "r²SCAN+rVV10 single point on a slab in our DFT code, with a search for lower electronic states, 4 runs (124 to 147 atoms): 271 to 599 s each on 16 vCPUs (AMD EPYC, Intel Xeon).", "optB88-vdW single point on a slab in our DFT code, with a search for lower electronic states, 4 runs (124 to 147 atoms): 118 to 192 s each on 16 vCPUs (AMD EPYC).", "RPBE single point on a slab in our DFT code, with a search for lower electronic states, 4 runs (124 to 147 atoms): 98 to 188 s each on 16 vCPUs (AMD EPYC, Intel Xeon).", "rev-vdW-DF2 force constants of an adsorbate by finite differences in our DFT code, 4 runs (147 atoms): 1,325 to 4,961 s each on 16 vCPUs (AMD EPYC, Intel Xeon).", "rev-vdW-DF2 relaxation with a molecule's height held in our DFT code, with the learned potential PET-MAD choosing the steps, 2 runs (147 atoms): 753 to 1,318 s each on 16 vCPUs (AMD EPYC, Intel Xeon).", "a run of our DFT code that needed more memory, 2 runs (124 to 147 atoms): 224 to 287 s each on 16 vCPUs (AMD EPYC, Intel Xeon).", "rev-vdW-DF2 single point on a slab in our DFT code, with a search for lower electronic states, 2 runs (124 to 147 atoms): 593 to 720 s each on 32 vCPUs (AMD EPYC, Intel Xeon)."]}